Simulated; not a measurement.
{"formula": "TaNb12In3", "space_group": "Pmmm", "property": "electric field gradients and quadrupole couplings", "method": {"name": "r²SCAN", "program": "dft", "known_error": "In our tests on 74 crystals, 83 quadrupole couplings of various elements lay typically 10% from the measured ones, and within 25% four times in five, though small ones can be far off."}, "notes": ["The gradients are for atoms at rest. Vzz is the tensor's principal value of largest size. A coupling is the size of eQVzz/h, for the isotope's tabulated quadrupole moment Q (Stone, IAEA, INDC(NDS)-0833, 2021). A site's number counts its element's sites in the structure's order.", "Spin–orbit coupling is left out, which can move the gradients at and beside Ta and In. In our tests it moved some heavy elements' by next to nothing, and Bi's in Bi₂Se₃ by over half."], "caution": "Some of these results are doubtful; see the notes after them.", "values": {"sites": {"Ta": {"Vzz_1e21_V_per_m2": -1.34, "asymmetry": 0.25, "isotope": "181Ta", "quadrupole_coupling_size_MHz": 103, "highest_NQR_line_MHz": 21.9}, "Nb1": {"Vzz_1e21_V_per_m2": 12.4, "asymmetry": 0.7, "isotope": "93Nb", "quadrupole_coupling_size_MHz": 95.8, "highest_NQR_line_MHz": 15.3}, "Nb2": {"Vzz_1e21_V_per_m2": 9.81, "asymmetry": 0.1, "isotope": "93Nb", "quadrupole_coupling_size_MHz": 75.9, "highest_NQR_line_MHz": 12.6}, "Nb3": {"Vzz_1e21_V_per_m2": 13.0, "asymmetry": 0.74, "isotope": "93Nb", "quadrupole_coupling_size_MHz": 101, "highest_NQR_line_MHz": 16.0}, "Nb4": {"Vzz_1e21_V_per_m2": 7.44, "asymmetry": 0.26, "isotope": "93Nb", "quadrupole_coupling_size_MHz": 57.6, "highest_NQR_line_MHz": 9.54}, "Nb5": {"Vzz_1e21_V_per_m2": 8.96, "asymmetry": 0.44, "isotope": "93Nb", "quadrupole_coupling_size_MHz": 69.3, "highest_NQR_line_MHz": 11.4}, "In1": {"Vzz_1e21_V_per_m2": -0.87, "asymmetry": 0.06, "Vzz_axis": "along a", "isotope": "115In", "quadrupole_coupling_size_MHz": 16.2, "highest_NQR_line_MHz": 2.7}, "In2": {"Vzz_1e21_V_per_m2": 0.44, "asymmetry": 0.11, "Vzz_axis": "along b", "isotope": "115In", "quadrupole_coupling_size_MHz": 8.14, "highest_NQR_line_MHz": 1.36}}}, "structure": {"cell": {"a": 5.279, "b": 5.327, "c": 10.583}, "sites": [["Ta", "1a", 0, 0, 0], ["Nb", "2k", 0.2417, 0.5, 0], ["Nb", "2l", 0.2473, 0.5, 0.5], ["Nb", "2s", 0.5, 0, 0.1215], ["Nb", "2s", 0.5, 0, 0.3742], ["Nb", "4u", 0, 0.2428, 0.2461], ["In", "1c", 0, 0, 0.5], ["In", "2t", 0.5, 0.5, 0.2497]], "relaxed_in": "r²SCAN", "starting_structure": "a calculated one from the Alexandria database"}, "ground_state": {"method": "r²SCAN", "program": "dft", "energy_above_hull_meV_per_atom": 4, "magnetic_order": "none"}, "notes_on_the_results": {"notes": ["At In1, a coarser mesh of k-points changes the gradient by 8%.", "At In2, a coarser mesh of k-points changes the gradient by 14%.", "By Löwdin's projections, In1's p orbital along the axis of Vzz holds 0.85 electrons, and the two across it 0.84 each on average; In2's p orbital along the axis of Vzz holds 0.86 electrons, and the two across it 0.87 each on average. These counts move charge from anions to cations, so they compare only between sites with like neighbours, and to about 0.03 electron. In our tests an imbalance of under 0.2 electron followed the gradient poorly.", "At Ta, Nb1, Nb2, Nb3, Nb4 and Nb5, a coarser mesh of k-points may change the gradient by up to a quarter, or by 0.04 × 10²¹ V/m² where it is small."]}, "run_times": {"this_property": ["r²SCAN single point with electric field gradients, 2 runs (16 atoms): 10 s (294 k-points) and 22 s (648 k-points) on 16 vCPUs (AMD EPYC).", "r²SCAN single point (16 atoms, 294 k-points): 19 s on 16 vCPUs (AMD EPYC).", "Together these used 14 vCPU-minutes."]}}